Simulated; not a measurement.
{"material": "Cu₅Sn₄ with Pt on 7 of 15 Cu sites", "family": "alloyed compounds of solder joints and wire bonds", "design": {"compound": "Cu5Sn4", "pad_additive": "Pt", "pad_percent": 50, "solder_additive": "none", "solder_percent": 50}, "formula": "Cu8Pt7Sn12", "started_from": "a structure of the plain compound from a list of calculated crystals, which a learned potential may have relaxed", "space_group_of_that_start": "C2", "method": "r²SCAN, at 0 K, with the cell and atoms relaxed and without spin–orbit coupling", "check_against_measurements": {"summary": "For plain compounds the change of volume passed its check against diffraction, where differences between two missed by 1.6 percentage points (root mean square, 106 crystals), or 2.1 for those of Fe and Co (19). So did an additive's effect on it in alloys without Fe or Co, missing by 0.8 in 10 series. The heat was compared with calorimetry on 52 crystals, and on 11 additions, whose effects it missed by 3.7 kJ for each mole of atoms, against a bar of 2.5, and the energy above rivals is unchecked.", "properties": {"change of volume": {"bar": "missed, with an error in an additive's effect of 1.01 percentage points in alloys with Fe or Co, the only ones that missed, against a bar of 1 and 1.7 for predicting no change", "least_change_taken_as_resolved": "2.2 percentage points"}, "heat of reaction": {"bar": "missed, with an error in a change of 11 kJ for each mole of atoms, against a bar of 8 and 27 for predicting no change", "least_change_taken_as_resolved": "11.1 kJ/mol of atoms"}}}, "warnings": "The compound is in the lowest of the ordered structures that were tried, which isn't always the one that is known, and it may form only when hot or under pressure. Most measured compounds of Cu, Ni, Fe and Co give out more heat than is calculated, so a positive heat needn't mean that one doesn't form. The rivals are the elements and a list of binary compounds, calculated in the same way, with no solid solutions or ternary compounds. Phonons aren't tested.", "volume_change_on_forming_from_the_solid_elements_percent": -7.04, "heat_of_formation_kJ_per_mole_of_atoms": -34.48, "energy_above_its_rivals_kJ_per_mole_of_atoms": 3.31, "rivals_lowest_mixture_by_shares_of_the_atoms": {"Cu": 0.296, "Pt2Sn3": 0.37, "PtSn2": 0.333}, "largest_move_of_an_atom_on_relaxing_angstrom": 0.15, "largest_strain_of_the_cells_shape_percent": 3.6, "passes_the_test_of_stability": true, "test_of_stability": "On relaxing, no atom moves by over 0.6 Å and the cell's shape strains by at most 12%. The crystal also lies at most 5 kJ for each mole of atoms above its rivals, or, if the compound without additives already lies above its own rivals, at most 5 kJ more than that.", "volume_cubic_angstrom_per_atom": 18.224, "density_g_per_cm3": 11.132, "structure_before_relaxing": {"cell_angstrom": [[7.4232, 0.0, 0.0], [-3.7116, 6.4399, 0.0], [0.0, -0.0985, 10.304]], "symbols": ["Cu", "Pt", "Pt", "Cu", "Pt", "Cu", "Cu", "Cu", "Cu", "Pt", "Pt", "Cu", "Cu", "Pt", "Pt", "Sn", "Sn", "Sn", "Sn", "Sn", "Sn", "Sn", "Sn", "Sn", "Sn", "Sn", "Sn"], "fractional_positions": [[0.32092, 0.0, 0.0], [0.99669, 0.01742, 0.62337], [0.97927, 0.98258, 0.37663], [0.01099, 0.01463, 0.87467], [0.99635, 0.98537, 0.12533], [0.31417, 0.34015, 0.74992], [0.97402, 0.65985, 0.25008], [0.31176, 0.6496, 0.62294], [0.66216, 0.3504, 0.37706], [0.31354, 0.66648, 0.87472], [0.64706, 0.33352, 0.12528], [0.61927, 0.32064, 0.87464], [0.29863, 0.67936, 0.12536], [0.63184, 0.33773, 0.62374], [0.29411, 0.66227, 0.37626], [0.67828, 0.0, 0.0], [0.65138, 0.0, 0.5], [0.94821, 0.32586, 0.75032], [0.62235, 0.67414, 0.24968], [0.95553, 0.6417, 0.98057], [0.31383, 0.3583, 0.01943], [0.97472, 0.66263, 0.51998], [0.31209, 0.33737, 0.48002], [0.32224, 0.98054, 0.73048], [0.34171, 0.01947, 0.26952], [0.67141, 0.70163, 0.75017], [0.96978, 0.29837, 0.24983]]}, "structure_after_relaxing": {"cell_angstrom": [[7.3005, -0.0107, -0.0072], [-3.6595, 6.3228, 0.0381], [-0.0097, -0.0406, 10.6685]], "symbols": ["Cu", "Pt", "Pt", "Cu", "Pt", "Cu", "Cu", "Cu", "Cu", "Pt", "Pt", "Cu", "Cu", "Pt", "Pt", "Sn", "Sn", "Sn", "Sn", "Sn", "Sn", "Sn", "Sn", "Sn", "Sn", "Sn", "Sn"], "fractional_positions": [[0.31842, 0.00218, -0.00483], [0.98531, 0.01083, 0.63371], [0.9749, 0.98371, 0.37627], [0.0115, 0.01464, 0.8744], [0.98584, 0.99305, 0.1157], [0.31479, 0.33777, 0.75548], [0.97498, 0.65775, 0.24888], [0.31143, 0.6442, 0.62409], [0.66048, 0.35013, 0.37572], [0.31449, 0.66821, 0.87496], [0.64809, 0.33039, 0.12765], [0.61499, 0.32049, 0.87345], [0.29567, 0.68516, 0.12669], [0.6438, 0.33198, 0.62028], [0.31106, 0.66617, 0.37758], [0.67597, 0.01047, -0.0091], [0.6511, -0.00117, 0.50108], [0.94875, 0.32425, 0.75961], [0.62583, 0.67544, 0.23935], [0.95053, 0.64375, 0.98289], [0.3169, 0.36271, 0.01974], [0.98359, 0.66818, 0.51294], [0.31228, 0.32901, 0.49062], [0.31844, 0.97704, 0.73038], [0.33439, 0.02162, 0.26517], [0.67229, 0.68659, 0.75581], [0.9765, 0.30546, 0.25147]]}, "additives_sites": "One ordered arrangement, the lowest that the learned potential PET-MAD found on relaxing candidates. It also gave the starting volume.", "unused_percentage": "Where the design's additive is \"none\", nothing is added, and the percentage beside it has no effect.", "run_times": ["search of arrangements with the learned potential PET-MAD (27 atoms): 133 s on 16 vCPUs (Intel Xeon).", "r²SCAN relaxation of the cell (27 atoms): 2,646 s on 16 vCPUs (Intel Xeon).", "r²SCAN relaxation of the cell (27 atoms): 557 s on 60 vCPUs (AMD EPYC).", "r²SCAN bands in the DFT code (27 atoms): 109 s on 60 vCPUs (AMD EPYC)."]}